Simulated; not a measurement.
{"formula": "FeP3", "space_group": "P-1", "property": "Seebeck coefficient against doping and temperature", "of": {"carriers": "electrons"}, "method": {"name": "Boltzmann equation at a constant relaxation time, on HSE06's bands with spin–orbit coupling, as our own script fitted them to its levels and r²SCAN's", "program": "The DFT code and BoltzTraP2 26.3.1", "known_error": "In our tests on 16 doped crystals with gaps under 1 eV in r²SCAN, it missed 66 measured coefficients by 20 μV/K in the median, and nine in ten by under 70."}, "notes": ["BoltzTraP2 interpolated the bands from 367 k-points that symmetry leaves distinct, and misses further points near the edges by about 3 meV.", "Each mass is that of one parabolic band with as many electrons and the same conductivity or Seebeck coefficient.", "The values without an axis are for grains of all orientations side by side. In so low a symmetry the axes are the conductivity's principal ones, which are found anew at each doping and temperature.", "While one sign of carrier conducts, the coefficient depends on how the relaxation time changes with energy, and not on its length. The second set of values has scattering in proportion to the density of states, which in doped crystals missed measurements by more, nearly always falling short, and sometimes had the wrong sign.", "The highest power factor is sought among the dopings of 10¹⁷ to 10²¹ per cm³ that give the coefficient the carriers' own sign, and leave the Fermi level within 0.5 eV of the gap.", "Doping only moves the Fermi level in the static crystal's bands, which is crude at 10²¹ per cm³. Phonon drag and polarons are left out, and whether the crystal can be so doped or so heated isn't calculated.", "The remaining notes are on the crystal's structure and ground state.", "r²SCAN puts the magnetic metals Cr, Fe and Co too low in energy beside many of their compounds, so one that has been made can seem unstable, most of all where that element is among its competing phases."], "caution": "Some of these results are doubtful; see the notes after them.", "structure": {"cell": {"a": 5.659, "b": 5.735, "c": 7.854, "alpha": 111.43, "beta": 97.2, "gamma": 106.74}, "sites": [["Fe", "2i", 0.2236, 0.0878, 0.4576], ["Fe", "2i", 0.2737, 0.803, 0.8716], ["P", "2i", 0.1482, 0.3711, 0.1554], ["P", "2i", 0.1708, 0.0615, 0.7262], ["P", "2i", 0.1893, 0.5059, 0.5648], ["P", "2i", 0.3027, 0.4795, 0.9427], ["P", "2i", 0.3312, 0.0897, 0.1783], ["P", "2i", 0.3539, 0.7395, 0.4163]], "relaxed_in": "r²SCAN", "starting_structure": "a guess, made by putting other elements into another crystal's structure, and relaxing or resizing it with learned potentials"}, "values": {"seebeck_coefficient_microvolt_per_K": null}, "ground_state": {"method": "r²SCAN", "program": "dft", "energy_above_hull_meV_per_atom": 28, "magnetic_order": "none"}, "notes_on_the_results": {"notes": ["The fit to HSE06's levels misses by more than our check allows. So the figures are only a guide, and aren't counted as this crystal's values.", "The bands are r²SCAN's, corrected by a fit to HSE06's own levels at 64 k-points. Near the edges the fit misses a point that is left out of it by about 32 meV, on average.", "The bands have a gap of 1.86 eV, against a gap of 0.90 eV in r²SCAN with spin–orbit coupling.", "Within 0.3 eV of their bottom, the conduction bands have minima at a point near k = (0.17, −0.39, 0.12) (2 valleys). Here k is in the reciprocal axes of the conventional cell. Near the valence band's top the fit misses one of HSE06's own levels by 52 meV. Near the conduction band's bottom the fit misses one of HSE06's own levels by 51 meV, so a valley there may be only the fit's, and the electrons' masses and coefficients may be well off. Valleys with a barrier of under 15 meV between them count as one.", "The undoped values hang on the gap, and the coefficient above all on the assumption that electrons and holes have the same relaxation time. At 900 K they hold only for a perfect crystal, since a real one's defects can outnumber so few carriers. At 900 K the coefficient can be tens of μV/K off, since the sums count no state over 18 kT from the Fermi level. At 300 and 600 K the gap is too wide for the sums to give them.", "The remaining notes are on the crystal's structure and ground state.", "At its size, the gap in r²SCAN is typically 20 to 40% too narrow, by our tests, and can be under half the real one."]}, "run_times": {"this_property": ["r²SCAN+SOC single point with band energies, 7 runs (16 atoms, 96 k-points): from 13 s (bands at 14 k-points) to 73 s (bands at 92 k-points) on 16 vCPUs, summing to 5.0 min.", "Gaussian-process model of a hybrid's correction to the bands, 5 runs: 3 to 4 s each on 4 vCPUs (AMD EPYC), summing to 18 s.", "HSE06+SOC single point with band energies, 4 runs (16 atoms, 18 k-points, light settings): from 71 s (bands at 12 k-points) to 2.5 min (bands at 18 k-points) on 16 vCPUs, summing to 7.8 min.", "BoltzTraP2, band interpolation and Boltzmann transport (16 atoms, 14 bands, 367 irreducible k-points): 6 s on 4 vCPUs (AMD EPYC).", "BoltzTraP2, band interpolation and search for valleys (16 atoms, 14 bands, 367 irreducible k-points): 2 s on 4 vCPUs (AMD EPYC).", "Together these used 3.4 vCPU-hours."]}}